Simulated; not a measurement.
{"formula": "Y5MgRu4", "space_group": "P4/mmm", "property": "Mössbauer parameters", "of": {"nucleus": "99Ru"}, "method": {"name": "r²SCAN", "program": "dft", "known_error": "In our tests its isomer shifts missed 11 measured ones by 0.06 mm/s on average, of a range of 1.9."}, "notes": ["The parameters are for atoms at rest. Velocities are for the γ ray of 89.4 keV. The coupling is eQVzz, for the excited level's tabulated quadrupole moment Q of +231 mb (Stone, IAEA, INDC(NDS)-0833, 2021). A site's number counts its element's sites in the structure's order.", "The isomer shift is against Ru metal, from the density at the nucleus by a straight line that is fitted to the measured shifts of 11 sites. Four of those are complex ions, which we calculated in salts of our own choice. We haven't compared this nucleus's calculated couplings with measured ones."], "values": {"sites": {"Ru1": {"isomer_shift_mm_per_s": -0.2, "quadrupole_coupling_mm_per_s": 0.02, "Vzz_1e21_V_per_m2": 0.24, "asymmetry": 0, "Vzz_axis": "along c"}, "Ru2": {"isomer_shift_mm_per_s": -0.12, "quadrupole_coupling_mm_per_s": 0.17, "Vzz_1e21_V_per_m2": 2.19, "asymmetry": 0, "Vzz_axis": "along c"}}, "mean_isomer_shift_mm_per_s": -0.16}, "structure": {"cell": {"a": 3.416, "c": 18.303}, "sites": [["Y", "1a", 0, 0, 0], ["Y", "2g", 0, 0, 0.1837], ["Y", "2g", 0, 0, 0.3656], ["Mg", "1d", 0.5, 0.5, 0.5], ["Ru", "2h", 0.5, 0.5, 0.0929], ["Ru", "2h", 0.5, 0.5, 0.281]], "relaxed_in": "r²SCAN", "starting_structure": "a calculated one from the Alexandria database"}, "ground_state": {"method": "r²SCAN", "program": "dft", "energy_above_hull_meV_per_atom": 13, "magnetic_order": "none"}, "notes_on_the_results": {"notes": ["By Löwdin's projections, Ru1's d orbitals hold 7.57 electrons, and dxy + dx²−y² − (dxz + dyz)/2 − dz² is −0.01, with z along the axis of Vzz; Ru2's d orbitals hold 7.54 electrons, and dxy + dx²−y² − (dxz + dyz)/2 − dz² is −0.04, with z along the axis of Vzz. These counts move charge from anions to cations, so they compare only between sites with like neighbours, and to about 0.03 electron. A positive imbalance makes Vzz more positive, but uneven p orbitals, which aren't counted, often outweigh it."]}, "run_times": {"this_property": ["r²SCAN single point with electric field gradients, 2 runs (10 atoms): 11 s (900 k-points) and 16 s (1,944 k-points) on 16 vCPUs (AMD EPYC).", "r²SCAN single point (10 atoms, 400 k-points): 28 s on 4 vCPUs (AMD EPYC).", "Together these used 9.1 vCPU-minutes."]}}